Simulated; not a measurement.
{"formula": "Ti5Si4", "space_group": "P4_12_12", "property": "surface energy and work function", "of": {"face": "(0 0 1)", "terminations": ["half a plane of Ti, with Ti at 0.39 Å and Si at 0.77 Å beneath it as cut", "half a plane of Ti, with Ti at 0.39 Å and Si at 0.77 Å beneath it as cut"]}, "method": {"name": "r²SCAN on a slab", "program": "dft", "known_error": "In our r²SCAN tests, work functions were 0.2 eV too low on average and up to 0.7 (37 faces of 16 crystals), and five elements' mean surface energies within 21% of measurement; compounds' are untested."}, "notes": ["The surface stress is rough: in our test on one face of a metal, it went from 0.8 to 1.9 N/m with the mesh and the thickness.", "The cut leaves half of one plane on each side, and a face that ends in a whole plane can have very different values.", "The cut breaks 29.1 Ti–Si (2.56 to 2.83 Å), 29.1 Ti–Ti (2.83 to 3.40 Å) and 4.5 Si–Si (2.41 Å) bonds per nm², for the two new faces together.", "The slab's two sides end in the same planes, but their atoms may lie differently, so its energy and stress are their means, and any pair of numbers has one for each.", "The slab is bare and stoichiometric. A learned potential (PET-OMat) chose its cut and starting positions, from which r²SCAN relaxed it, with its middle held. A reconstruction may have been missed, and no other thickness was tried."], "values": {"mean_surface_energy_J_per_m2": 2.3, "work_function_eV": [3.89, 3.89], "mean_tensile_surface_stress_averaged_over_directions_N_per_m": 1.4, "outer_atoms_move_out_from_slab_middle_A": [{"Ti": -0.11}, {"Ti": -0.11}]}, "structure": {"cell": {"a": 6.684, "c": 12.157}, "sites": [["Ti", "4a", 0.1713, 0.1713, 0], ["Ti", "8b", 0.0028, 0.3458, 0.2178], ["Ti", "8b", 0.0041, 0.8507, 0.1219], ["Si", "8b", 0.0453, 0.3007, 0.8131], ["Si", "8b", 0.1427, 0.7946, 0.9227]], "relaxed_in": "r²SCAN", "starting_structure": "a calculated one from the Materials Project", "slab": {"atoms": 72, "thickness_A": 12.2, "surface_cell": {"a": 6.68, "b": 13.37, "gamma": 90.0}}}, "ground_state": {"method": "r²SCAN", "program": "dft", "energy_above_hull_meV_per_atom": 0, "magnetic_order": "none"}, "notes_on_the_results": {"notes": ["Another cut of this face gives 2.31 J/m², as the mean of its two sides."]}, "run_times": {"this_property": ["The learned potential PET-OMat, first guess at the structure, which DFT may not use (36 atoms): 11 s on 4 vCPUs (AMD EPYC).", "The learned potential PET-OMat, screening and relaxations of candidate slabs, 4 runs: from 45 s (at most 112 atoms, 1 face) to 3.9 min (at most 200 atoms, 5 faces) on 16 vCPUs, summing to 8.5 min.", "r²SCAN relaxation in a fixed cell, 5 runs (cell with vacuum, 5 steps): from 64 s (36 atoms, 36 k-points) to 3.3 min (108 atoms, 12 k-points) on 16 vCPUs (AMD EPYC), summing to 11 min.", "r²SCAN single point, 9 runs: from 53 s (36 atoms, 486 k-points) to 3.8 min (108 atoms, 30 k-points, cell with vacuum) on 16 vCPUs (AMD EPYC), summing to 19 min.", "Together these used 10 vCPU-hours.", "These runs were for 5 cuts of its faces together."]}}